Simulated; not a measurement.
{"formula": "La4VOSe6", "space_group": "P6_3mc", "property": "infrared spectrum", "method": {"name": "r²SCAN, from the harmonic vibrations at Γ and the Born charges, with those charges from Berry phases, and with the electronic permittivity in PBEsol+U (U = 2.4 eV on V)", "program": "dft", "known_error": "In our tests of r²SCAN on 200 measured infrared and Raman lines of 41 crystals, half of the frequencies were within 1.6% and nine in ten within 7%, soft ones worst, but no intensity was compared with a measurement; none of those tests was on a magnet."}, "notes": ["By symmetry, the optical modes are 12E2, seen in Raman spectra alone; 8A1 + 11E1, seen in both Raman and infrared spectra; and 3A2 + 9B1 + 3B2, seen in neither.", "Only a few kinds of bond are examined in naming a mode's motion, so it may also stretch others.", "The magnetic order has less symmetry than the atoms, and the modes are averaged over its domains, so any splitting that it causes is left out.", "The lines are at their harmonic, transverse frequencies. Stability away from Γ wasn't calculated. Intensities are areas, averaged over directions and for a mole of the formula as it's written. A relative one has the largest as 100, and is null where symmetry forbids the line. Brackets give the direction of the field that is absorbed. Only the main shares of the kinetic energy are given.", "The remaining notes are on the crystal's structure and ground state.", "r²SCAN can choose the wrong magnetic order, or give one to a crystal that really has none."], "caution": "Some of these results are doubtful; see the notes after them.", "structure": {"cell": {"a": 9.794, "c": 7.067}, "sites": [["La", "2b", "1/3", "2/3", 0], ["La", "6c", 0.1992, 0.8008, 0.4525], ["V", "2a", 0, 0, 0.3021], ["O", "2b", "1/3", "2/3", 0.335], ["Se", "6c", 0.1207, 0.8793, 0.0565], ["Se", "6c", 0.4704, 0.5296, 0.739]], "relaxed_in": "r²SCAN", "starting_structure": "a guess, made by putting other elements into another crystal's structure, and relaxing or resizing it with learned potentials"}, "values": {"infrared_active_lines": 19, "strongest_line_cm-1": 335, "its_intensity_km_per_mol": 1493, "total_intensity_km_per_mol": 5516, "highest_polar_longitudinal_frequency_cm-1": 367, "lines": [{"frequency_cm-1": 25, "symmetry": "E2", "relative_intensity": null, "raman_active": true, "kinetic_energy": "La 70%, Se 30%"}, {"frequency_cm-1": 55, "symmetry": "E1 (⊥ c)", "relative_intensity": 6, "raman_active": true, "kinetic_energy": "La 58%, Se 37%"}, {"frequency_cm-1": 61, "symmetry": "A2", "relative_intensity": null, "raman_active": false, "kinetic_energy": "La 82%, Se 18%", "motion": "turns La₄O groups"}, {"frequency_cm-1": 64, "symmetry": "B2", "relative_intensity": null, "raman_active": false, "kinetic_energy": "La 83%, Se 17%", "motion": "turns La₄O groups"}, {"frequency_cm-1": 70, "symmetry": "B1", "relative_intensity": null, "raman_active": false, "kinetic_energy": "La 85%", "motion": "shifts La₄O groups"}, {"frequency_cm-1": 76, "symmetry": "E2", "relative_intensity": null, "raman_active": true, "kinetic_energy": "La 68%, Se 31%"}, {"frequency_cm-1": 83, "symmetry": "E2", "relative_intensity": null, "raman_active": true, "kinetic_energy": "La 76%, Se 24%"}, {"frequency_cm-1": 86, "symmetry": "A1 (∥ c)", "relative_intensity": 5, "raman_active": true, "kinetic_energy": "Se 61%, V 19%, La 18%"}, {"frequency_cm-1": 88, "symmetry": "E1 (⊥ c)", "relative_intensity": 1, "raman_active": true, "kinetic_energy": "La 77%, Se 20%", "motion": "bends La₄O groups"}, {"frequency_cm-1": 94, "symmetry": "E1 (⊥ c)", "relative_intensity": 6, "raman_active": true, "kinetic_energy": "La 58%, Se 36%"}, {"frequency_cm-1": 104, "symmetry": "E2", "relative_intensity": null, "raman_active": true, "kinetic_energy": "Se 68%, La 29%"}, {"frequency_cm-1": 109, "symmetry": "B2", "relative_intensity": null, "raman_active": false, "kinetic_energy": "Se 98%"}, {"frequency_cm-1": 113, "symmetry": "E2", "relative_intensity": null, "raman_active": true, "kinetic_energy": "Se 72%, La 21%"}, {"frequency_cm-1": 113, "symmetry": "A2", "relative_intensity": null, "raman_active": false, "kinetic_energy": "Se 100%"}, {"frequency_cm-1": 117, "symmetry": "E1 (⊥ c)", "relative_intensity": 14, "raman_active": true, "kinetic_energy": "La 61%, Se 39%"}, {"frequency_cm-1": 120, "symmetry": "B1", "relative_intensity": null, "raman_active": false, "kinetic_energy": "Se 79%"}, {"frequency_cm-1": 125, "symmetry": "E2", "relative_intensity": null, "raman_active": true, "kinetic_energy": "Se 90%"}, {"frequency_cm-1": 128, "symmetry": "A1 (∥ c)", "relative_intensity": 38, "raman_active": true, "kinetic_energy": "Se 57%, La 43%"}, {"frequency_cm-1": 129, "symmetry": "E1 (⊥ c)", "relative_intensity": 47, "raman_active": true, "kinetic_energy": "Se 63%, La 36%"}, {"frequency_cm-1": 132, "symmetry": "A1 (∥ c)", "relative_intensity": 7, "raman_active": true, "kinetic_energy": "Se 64%, La 36%"}, {"frequency_cm-1": 133, "symmetry": "E2", "relative_intensity": null, "raman_active": true, "kinetic_energy": "Se 63%, La 37%"}, {"frequency_cm-1": 137, "symmetry": "B1", "relative_intensity": null, "raman_active": false, "kinetic_energy": "Se 73%, La 23%"}, {"frequency_cm-1": 138, "symmetry": "E1 (⊥ c)", "relative_intensity": 32, "raman_active": true, "kinetic_energy": "Se 73%, La 25%"}, {"frequency_cm-1": 141, "symmetry": "E1 (⊥ c)", "relative_intensity": 2, "raman_active": true, "kinetic_energy": "Se 91%"}, {"frequency_cm-1": 144, "symmetry": "E2", "relative_intensity": null, "raman_active": true, "kinetic_energy": "Se 77%"}, {"frequency_cm-1": 146, "symmetry": "A1 (∥ c)", "relative_intensity": 5, "raman_active": true, "kinetic_energy": "Se 58%, La 42%"}, {"frequency_cm-1": 147, "symmetry": "B1", "relative_intensity": null, "raman_active": false, "kinetic_energy": "La 75%, Se 25%"}, {"frequency_cm-1": 158, "symmetry": "E1 (⊥ c)", "relative_intensity": 10, "raman_active": true, "kinetic_energy": "Se 84%, La 15%"}, {"frequency_cm-1": 159, "symmetry": "E2", "relative_intensity": null, "raman_active": true, "kinetic_energy": "La 52%, Se 45%"}, {"frequency_cm-1": 160, "symmetry": "A2", "relative_intensity": null, "raman_active": false, "kinetic_energy": "Se 82%, La 18%"}, {"frequency_cm-1": 163, "symmetry": "B1", "relative_intensity": null, "raman_active": false, "kinetic_energy": "Se 66%, La 33%"}, {"frequency_cm-1": 167, "symmetry": "A1 (∥ c)", "relative_intensity": 1, "raman_active": true, "kinetic_energy": "Se 78%, La 21%"}, {"frequency_cm-1": 167, "symmetry": "B2", "relative_intensity": null, "raman_active": false, "kinetic_energy": "Se 84%, La 16%"}, {"frequency_cm-1": 170, "symmetry": "B1", "relative_intensity": null, "raman_active": false, "kinetic_energy": "Se 92%"}, {"frequency_cm-1": 174, "symmetry": "E2", "relative_intensity": null, "raman_active": true, "kinetic_energy": "Se 75%, La 18%"}, {"frequency_cm-1": 177, "symmetry": "E1 (⊥ c)", "relative_intensity": 14, "raman_active": true, "kinetic_energy": "Se 86%"}, {"frequency_cm-1": 188, "symmetry": "B1", "relative_intensity": null, "raman_active": false, "kinetic_energy": "La 38%, V 37%, Se 25%", "motion": "stretches V–Se"}, {"frequency_cm-1": 193, "symmetry": "E2", "relative_intensity": null, "raman_active": true, "kinetic_energy": "V 72%, Se 23%", "motion": "stretches V–Se"}, {"frequency_cm-1": 195, "symmetry": "A1 (∥ c)", "relative_intensity": 2, "raman_active": true, "kinetic_energy": "La 88%", "motion": "stretches La–O symmetrically"}, {"frequency_cm-1": 207, "symmetry": "A1 (∥ c)", "relative_intensity": 14, "raman_active": true, "kinetic_energy": "V 74%, Se 25%", "motion": "stretches V–Se"}, {"frequency_cm-1": 208, "symmetry": "E1 (⊥ c)", "relative_intensity": 7, "raman_active": true, "kinetic_energy": "V 73%, Se 25%", "motion": "stretches V–Se"}, {"frequency_cm-1": 215, "symmetry": "B1", "relative_intensity": null, "raman_active": false, "kinetic_energy": "V 41%, La 33%, Se 26%", "motion": "stretches V–Se"}, {"frequency_cm-1": 334, "symmetry": "B1", "relative_intensity": null, "raman_active": false, "kinetic_energy": "O 96%", "motion": "stretches La–O antisymmetrically"}, {"frequency_cm-1": 335, "symmetry": "E1 (⊥ c)", "relative_intensity": 100, "raman_active": true, "kinetic_energy": "O 95%", "motion": "stretches La–O antisymmetrically"}, {"frequency_cm-1": 337, "symmetry": "A1 (∥ c)", "relative_intensity": 58, "raman_active": true, "kinetic_energy": "O 97%", "motion": "stretches La–O antisymmetrically"}, {"frequency_cm-1": 342, "symmetry": "E2", "relative_intensity": null, "raman_active": true, "kinetic_energy": "O 95%", "motion": "stretches La–O antisymmetrically"}]}, "ground_state": {"method": "r²SCAN", "program": "dft", "energy_above_hull_meV_per_atom": 0, "magnetic_order": "antiferromagnetic"}, "notes_on_the_results": {"notes": ["HSE06 gave no electronic permittivity. One of its runs stopped before its end. So PBEsol stood in for HSE06, with a U of 2.4 eV on V. In our tests PBEsol+U's value was 8 to 34% above HSE06's in seven magnets, and 81% in one with a narrow gap, so it doesn't compare well with another crystal's in HSE06.", "The Born charges, as means over directions and each element's atoms, are 4.42 for La, 0.97 for V, −3.58 for O and −2.51 for Se. A line's dipole needn't follow from the mean Born charges, since their principal values run from 0.47 to 1.98 for V and from −2.90 to −1.97 for Se.", "The remaining notes are on the crystal's structure and ground state.", "Without a U, the gap in r²SCAN of a compound with moments on an open d shell can be several times too narrow."]}, "run_times": {"this_property": ["r²SCAN finite-difference Γ-point phonons with their ground state (48 atoms, 18 k-points, spin-polarised): 1.8 h on 16 vCPUs (Intel Xeon).", "r²SCAN single point with Berry-phase polarisation, 43 runs (48 atoms, 24 k-points, spin-polarised): 1.8 to 6.3 min each on 16 vCPUs (Intel Xeon), summing to 2.6 h.", "HSE06 single point (48 atoms, 4 k-points, spin-polarised): 7.6 min on 16 vCPUs (Intel Xeon).", "HSE06 DFPT permittivity and Born charges with their ground state, unfinished (48 atoms, 4 k-points, spin-polarised): 10 h on 32 vCPUs (Intel Xeon).", "PBEsol+U single point (48 atoms, 8 k-points, spin-polarised): 52 s on 4 vCPUs (AMD EPYC).", "PBEsol+U single point (48 atoms, 36 k-points, spin-polarised): 99 s on 16 vCPUs (Intel Xeon).", "PBEsol+U single point with band energies, 2 runs (48 atoms, 36 k-points, spin-polarised): 3.3 min (bands at 16 k-points) and 4.7 min (bands at 29 k-points) on 16 vCPUs (Intel Xeon).", "PBEsol+U DFPT permittivity and Born charges with their ground state (48 atoms, 18 k-points, further k-points of its own for the field's response, spin-polarised): 7.2 min on 16 vCPUs (Intel Xeon).", "Together these used 397 vCPU-hours."]}}